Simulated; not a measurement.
{"material": "amorphous SiO₂/largely crystalline HfO₂ with an oxide layer of Sc, at 10.9×10¹⁴ cations/cm²", "family": "thinner and thicker dipole layers between amorphous silica and largely crystalline hafnia", "design": {"dopant": "Sc", "codopant": null, "share": 50, "cations": 12}, "added_cations_1e14_per_cm2": {"Sc": 10.88}, "method": "Learned potentials made this structure. NEP89 quenched the two films, and PET-MAD relaxed them, and then, with every mass set to 25 u, melted the middle of the stack at 5000 K, held it at 3200 K for 4.5 ps, cooled it to 1400 K in 9 ps and then to 100 K, and relaxed it. r²SCAN at 500 eV (PAW, Γ point, dipole correction) then relaxed it for up to 12 steps, towards 0.12 eV/Å. Atoms tagged 0 stayed where the potentials put them, and those tagged 2 moved as one body. The undoped stacks' and crystalline oxides' values were calculated beforehand in the DFT code, with the same PAW files. A threshold shift is the vacuum step of a blank, which is the same stack with a layer of HfO₂, less this stack's. The blank's layer has as many cations as this one. What HSE06 adds to the blank is taken from a blank with eight. No cell was tested for whether bonds still join the silica to the hafnia.", "check_against_measurements": "At this dose the method failed its check. With La, Al and Y, mean shifts from the blank were 0.37 V off, where predicting no shift gives 0.29, though the three came out in the measured order. From the stack with no layer, which wasn't the check's zero, they were 0.20 V off. The measured values were interpolated or scaled from other doses, and the other elements and quantities are unchecked at this one. Measured with Sc alone, in other stacks: −0.05 V for a whole film of its oxide, with fixed charge taken out (Adachi et al., ECS Transactions 11(4), 157, 2007).", "limits": "There is no silicon channel, gate metal or fixed charge, and the layer was put at the interface by hand. The potentials have no explicit long-range electrostatics. PET-MAD's energies favour large dipoles more than r²SCAN's do, so it probably exaggerates differences between layers. The slab's free faces can set its gap. The melt's height is fixed by an assumed volume for each oxide, which the added thickness mostly repeats.", "note": "This is one small glass. Its step scatters from glass to glass by 0.6 to 1.2 V, depending on the layer, so only the mean of many is a prediction. A state's shares are as the DFT code divides it among the atoms, and another division would give other shares.", "zero_of_the_shifts": "The blank only adds HfO₂ to HfO₂, which should shift nothing, yet its vacuum step lies 0.41 ± 0.05 V from that of the stack with no layer, for an unknown cause. So the zero of these shifts is unsure by about that much, and those from the blank were mostly more negative than the measured ones. This layer's mean shift is negative from the blank and positive from the stack with no layer, so the calculation doesn't show which way it moves a threshold.", "threshold_shift_of_all_cells_V": {"mean": -0.152, "standard_error": 0.078, "cells": 127, "mean_from_the_stack_with_no_layer": 0.263}, "r2SCAN": {"vacuum_step_hafnia_less_silica_eV": -1.099, "slab_gap_eV": 3.887, "highest_filled_state_shares": {"O": 0.94, "Si": 0.0, "Hf": 0.03, "Sc": 0.03}, "lowest_empty_state_shares": {"O": 0.26, "Si": 0.02, "Hf": 0.02, "Sc": 0.7}, "threshold_shift_V": -0.588, "largest_force_left_eV_per_angstrom": 0.119, "dopants": {"Sc": {"effective_coordination_number": 4.59, "oxygen_bond_angstrom": 2.05, "share_of_its_oxygens_on_Si": 0.45, "share_of_its_oxygens_on_Hf": 0.47}}, "Si_O_Si_bridges": 40, "oxygens_on_one_Si": 16, "O_O_bonds": 0}, "structure_from_the_learned_potentials": {"cell_angstrom": [10.5, 10.5, 30.0], "elements": "O O O O O Si O Si O O O O Si O Si O Si O Si O O O O Si O Si Si Si O Si O O O Si O Si Si O Si Si O O Si O O Si O Si O O O O O O O Si Si O O O O Si O O O O O O Si O O Si O Hf O O O O Hf Hf O O Hf O O Hf O O Hf O Hf O O O O O Hf O Hf O O O O O O O Hf O O O Hf Hf Hf O O Hf O Hf Hf O O O Hf Hf Hf O O O O O O Hf Hf Hf O O Hf O O O O O O Hf O O Sc O O O Sc Sc O O O O O O O O O Sc O Sc O Sc O Sc Sc O Sc Sc Sc Sc", "tags": "000101110101011001100000000101101110000000101101110011000101111110111101122221211211221121212222121122221221211221121212221111222112111211111212111111111111111111111111111111", "positions_angstrom": [[1.98, 3.914, 8.086], [7.871, 2.614, 8.203], [5.545, 5.747, 6.708], [5.422, 8.236, 10.646], [4.013, 0.08, 6.127], [3.846, 0.247, 12.572], [5.445, 6.728, 12.673], [4.533, 3.514, 10.009], [9.98, 6.447, 5.326], [4.558, 0.867, 15.273], [4.756, 4.007, 8.475], [9.086, 0.97, 9.808], [0.583, 4.335, 8.815], [7.341, 9.626, 9.753], [8.307, 10.441, 10.728], [0.914, 9.46, 9.065], [7.845, 2.907, 6.588], [4.475, 1.674, 12.859], [2.712, 1.051, 9.963], [8.814, 4.104, 6.067], [8.344, 1.584, 5.753], [6.611, 7.559, 8.385], [1.002, 4.284, 5.672], [5.262, 9.753, 6.744], [1.362, 9.98, 6.551], [8.335, 0.04, 6.275], [10.143, 5.045, 6.166], [9.715, 5.813, 16.428], [5.351, 8.254, 6.12], [0.38, 3.793, 14.598], [4.56, 9.219, 12.851], [2.798, 0.661, 8.379], [7.451, 0.877, 11.777], [10.273, 1.174, 16.23], [2.567, 10.399, 13.581], [9.176, 7.733, 5.964], [5.084, 4.227, 6.906], [10.095, 8.07, 7.261], [2.203, 3.553, 6.498], [0.196, 9.522, 7.616], [6.27, 3.27, 6.338], [4.989, 9.603, 8.33], [7.015, 2.473, 11.613], [9.394, 0.018, 7.53], [10.432, 7.144, 15.883], [4.298, 5.615, 12.48], [2.123, 1.965, 6.192], [5.784, 8.271, 12.23], [10.214, 2.27, 14.923], [4.245, 4.565, 13.691], [6.756, 10.362, 6.615], [8.835, 9.25, 5.346], [7.205, 8.779, 12.732], [1.68, 4.139, 15.376], [10.26, 2.956, 8.988], [2.582, 0.539, 6.78], [6.294, 7.138, 6.837], [3.697, 0.183, 10.926], [7.734, 7.048, 6.156], [3.246, 7.279, 14.873], [8.229, 3.21, 10.786], [0.684, 9.726, 10.703], [9.611, 9.653, 11.33], [5.764, 2.647, 10.577], [1.265, 0.793, 10.68], [10.331, 5.324, 7.768], [4.262, 4.765, 11.04], [0.87, 5.031, 10.215], [8.835, 2.489, 9.464], [8.74, 2.269, 21.003], [3.7, 4.014, 6.089], [6.053, 8.784, 9.281], [0.036, 2.195, 19.15], [1.776, 7.24, 23.147], [5.273, 0.557, 24.674], [0.025, 0.87, 22.848], [5.272, 3.364, 24.612], [1.715, 7.511, 20.938], [8.776, 1.99, 23.142], [8.695, 1.09, 19.201], [8.803, 10.05, 20.651], [1.773, 0.557, 24.669], [5.159, 0.929, 19.378], [10.101, 10.189, 15.512], [5.277, 8.617, 24.62], [5.277, 7.241, 23.151], [6.89, 3.126, 13.083], [1.735, 4.681, 20.204], [3.526, 9.905, 24.246], [3.415, 2.16, 19.122], [0.027, 9.907, 24.244], [7.063, 2.483, 19.064], [3.525, 0.871, 22.854], [8.776, 5.804, 24.672], [5.271, 5.803, 24.674], [7.03, 8.649, 22.669], [3.577, 3.62, 20.497], [0.025, 6.123, 22.852], [0.093, 3.516, 20.593], [1.682, 10.042, 20.711], [1.774, 5.803, 24.667], [3.525, 6.124, 22.852], [1.772, 3.364, 24.607], [7.025, 6.125, 22.859], [6.998, 7.622, 18.872], [3.519, 3.393, 22.657], [0.023, 4.653, 24.236], [3.554, 7.436, 19.058], [0.025, 8.644, 22.666], [1.287, 1.3, 16.833], [1.742, 0.955, 19.248], [3.521, 4.654, 24.238], [5.274, 1.989, 23.145], [5.142, 6.29, 16.792], [6.918, 5.031, 18.9], [7.027, 9.907, 24.25], [3.49, 10.214, 18.982], [1.774, 1.989, 23.138], [8.685, 6.226, 19.101], [1.779, 8.615, 24.616], [8.774, 3.365, 24.61], [0.02, 3.395, 22.653], [3.484, 8.829, 20.54], [6.603, 7.593, 16.868], [0.002, 8.859, 20.477], [8.952, 4.781, 20.475], [7.023, 3.398, 22.659], [7.026, 0.874, 22.86], [8.777, 8.616, 24.624], [5.473, 1.612, 17.482], [2.3, 6.249, 17.185], [7.024, 4.654, 24.243], [7.049, 3.737, 20.604], [7.017, 8.943, 20.528], [4.241, 4.546, 18.762], [8.78, 0.558, 24.671], [5.641, 3.626, 17.494], [1.77, 2.231, 21.031], [5.273, 2.25, 20.97], [5.296, 4.792, 20.984], [8.97, 1.461, 17.132], [3.534, 8.647, 22.664], [9.571, 4.655, 15.216], [8.777, 7.243, 23.152], [10.144, 5.219, 17.907], [3.12, 2.658, 10.202], [8.326, 9.753, 14.168], [2.787, 6.251, 12.356], [2.132, 9.25, 16.532], [0.525, 3.93, 13.006], [1.71, 6.322, 19.032], [1.856, 4.509, 11.712], [0.032, 10.122, 18.69], [7.476, 8.946, 15.672], [6.982, 10.366, 18.924], [8.723, 7.472, 20.874], [7.476, 0.926, 14.716], [5.265, 9.981, 20.819], [8.216, 6.319, 16.887], [1.475, 8.731, 11.662], [10.446, 7.556, 18.844], [0.278, 8.783, 16.962], [5.324, 7.528, 21.016], [5.072, 2.799, 14.424], [5.194, 9.041, 16.911], [8.099, 2.824, 14.722], [6.736, 3.526, 15.799], [3.253, 5.285, 15.664], [2.613, 8.194, 13.245], [4.216, 3.578, 16.117], [2.705, 0.403, 15.589], [5.245, 6.175, 19.481], [6.151, 0.2, 16.241], [3.52, 7.843, 16.884]]}, "structure_after_r2SCAN": {"cell_angstrom": [10.5, 10.5, 30.0], "elements": "O O O O O Si O Si O O O O Si O Si O Si O Si O O O O Si O Si Si Si O Si O O O Si O Si Si O Si Si O O Si O O Si O Si O O O O O O O Si Si O O O O Si O O O O O O Si O O Si O Hf O O O O Hf Hf O O Hf O O Hf O O Hf O Hf O O O O O Hf O Hf O O O O O O O Hf O O O Hf Hf Hf O O Hf O Hf Hf O O O Hf Hf Hf O O O O O O Hf Hf Hf O O Hf O O O O O O Hf O O Sc O O O Sc Sc O O O O O O O O O Sc O Sc O Sc O Sc Sc O Sc Sc Sc Sc", "tags": "000101110101011001100000000101101110000000101101110011000101111110111101122221211211221121212222121122221221211221121212221111222112111211111212111111111111111111111111111111", "positions_angstrom": [[1.98, 3.914, 8.086], [7.871, 2.614, 8.203], [5.545, 5.747, 6.708], [5.366, 8.175, 10.598], [4.013, 0.08, 6.127], [3.792, 0.155, 12.524], [5.448, 6.667, 12.648], [4.556, 3.456, 9.99], [9.98, 6.447, 5.326], [4.55, 0.652, 15.068], [4.756, 4.007, 8.475], [9.081, 0.952, 9.8], [0.583, 4.335, 8.815], [7.32, 9.614, 9.738], [8.304, 10.407, 10.708], [0.914, 9.46, 9.065], [7.845, 2.907, 6.588], [4.314, 1.638, 12.748], [2.706, 1.006, 9.966], [8.814, 4.104, 6.067], [8.344, 1.584, 5.753], [6.611, 7.559, 8.385], [1.002, 4.284, 5.672], [5.262, 9.753, 6.744], [1.362, 9.98, 6.551], [8.335, 0.04, 6.275], [10.143, 5.045, 6.166], [9.664, 5.66, 16.245], [5.351, 8.254, 6.12], [0.358, 3.62, 14.403], [4.535, 9.146, 12.812], [2.798, 0.661, 8.379], [7.454, 0.833, 11.76], [10.217, 1.05, 16.015], [2.5, 10.282, 13.496], [9.176, 7.733, 5.964], [5.084, 4.227, 6.906], [10.095, 8.07, 7.261], [2.203, 3.553, 6.498], [0.196, 9.522, 7.616], [6.27, 3.27, 6.338], [4.989, 9.603, 8.33], [7.026, 2.424, 11.584], [9.394, 0.018, 7.53], [10.346, 6.991, 15.67], [4.302, 5.555, 12.438], [2.123, 1.965, 6.192], [5.747, 8.204, 12.172], [10.209, 2.088, 14.678], [4.231, 4.476, 13.614], [6.756, 10.362, 6.615], [8.835, 9.25, 5.346], [7.185, 8.717, 12.594], [1.665, 3.923, 15.183], [10.26, 2.956, 8.988], [2.582, 0.539, 6.78], [6.294, 7.138, 6.837], [3.682, 0.077, 10.871], [7.734, 7.048, 6.156], [3.238, 7.103, 14.736], [8.236, 3.184, 10.784], [0.674, 9.69, 10.696], [9.604, 9.62, 11.316], [5.78, 2.566, 10.532], [1.269, 0.756, 10.706], [10.331, 5.324, 7.768], [4.321, 4.712, 11.0], [0.896, 5.035, 10.2], [8.84, 2.473, 9.46], [8.597, 2.116, 20.746], [3.7, 4.014, 6.089], [6.035, 8.771, 9.277], [-0.112, 2.071, 18.898], [1.623, 7.08, 22.884], [5.12, 0.397, 24.411], [-0.128, 0.71, 22.585], [5.119, 3.204, 24.349], [1.551, 7.363, 20.684], [8.623, 1.83, 22.879], [8.558, 0.966, 18.95], [8.642, 9.919, 20.403], [1.62, 0.397, 24.406], [4.964, 0.757, 19.125], [10.003, 10.063, 15.333], [5.124, 8.457, 24.358], [5.124, 7.081, 22.888], [6.87, 3.03, 13.061], [1.602, 4.536, 19.985], [3.373, 9.746, 23.983], [3.256, 1.998, 18.877], [-0.126, 9.748, 23.981], [6.994, 2.396, 18.782], [3.372, 0.712, 22.591], [8.623, 5.645, 24.409], [5.118, 5.644, 24.411], [6.876, 8.489, 22.406], [3.432, 3.473, 20.248], [-0.128, 5.964, 22.589], [-0.045, 3.381, 20.345], [1.521, 9.894, 20.441], [1.621, 5.644, 24.404], [3.372, 5.964, 22.589], [1.619, 3.204, 24.344], [6.872, 5.965, 22.596], [6.888, 7.49, 18.606], [3.366, 3.234, 22.394], [-0.13, 4.493, 23.974], [3.394, 7.271, 18.832], [-0.128, 8.484, 22.403], [1.203, 1.153, 16.682], [1.58, 0.828, 18.994], [3.368, 4.494, 23.975], [5.121, 1.83, 22.882], [5.032, 6.068, 16.654], [6.783, 4.919, 18.702], [6.874, 9.747, 23.987], [3.324, 10.039, 18.705], [1.621, 1.829, 22.875], [8.556, 6.09, 18.884], [1.626, 8.455, 24.353], [8.621, 3.206, 24.348], [-0.133, 3.235, 22.39], [3.318, 8.669, 20.285], [6.506, 7.374, 16.618], [-0.159, 8.732, 20.233], [8.821, 4.643, 20.245], [6.87, 3.238, 22.396], [6.872, 0.715, 22.598], [8.624, 8.456, 24.361], [5.359, 1.457, 17.28], [2.174, 6.092, 16.962], [6.87, 4.495, 23.98], [6.916, 3.599, 20.362], [6.869, 8.803, 20.262], [4.092, 4.383, 18.531], [8.627, 0.398, 24.408], [5.553, 3.479, 17.332], [1.611, 2.076, 20.773], [5.146, 2.097, 20.689], [5.143, 4.641, 20.748], [8.884, 1.446, 16.841], [3.381, 8.488, 22.401], [9.558, 4.462, 15.078], [8.624, 7.083, 22.889], [10.095, 5.096, 17.741], [3.129, 2.616, 10.196], [8.265, 9.666, 14.036], [2.795, 6.174, 12.259], [2.021, 9.096, 16.288], [0.518, 3.81, 12.826], [1.53, 6.152, 18.785], [1.917, 4.396, 11.625], [-0.165, 10.01, 18.429], [7.437, 8.779, 15.522], [6.842, 10.237, 18.649], [8.574, 7.332, 20.623], [7.361, 0.795, 14.623], [5.111, 9.821, 20.557], [8.146, 6.131, 16.681], [1.446, 8.637, 11.597], [10.301, 7.451, 18.596], [0.156, 8.641, 16.742], [5.184, 7.379, 20.754], [5.057, 2.658, 14.299], [5.109, 8.826, 16.702], [8.072, 2.657, 14.755], [6.681, 3.485, 15.693], [3.214, 5.097, 15.531], [2.562, 8.077, 13.175], [4.137, 3.347, 15.946], [2.697, 0.294, 15.474], [5.09, 6.029, 19.232], [6.093, -0.004, 16.115], [3.404, 7.696, 16.704]]}, "run_times": ["melt and quench of 2 cells with the learned potential PET-MAD, 64 runs (174 atoms): 2,165 to 7,647 s each on 4 vCPUs (AMD EPYC, Intel Xeon).", "r²SCAN relaxation, 128 runs (174 atoms): 92 to 1,336 s each on 16 vCPUs (AMD EPYC, Intel Xeon).", "HSE06 single point, 4 runs (174 atoms): 486 to 856 s each on 16 vCPUs (AMD EPYC, Intel Xeon)."]}